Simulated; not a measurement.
{"formula": "CsMgNpF6", "space_group": "Imma", "property": "effective masses", "method": {"name": "r²SCAN without spin–orbit coupling or phonons, as the bare bands' conductivity masses, averaged over each edge's carriers at 300 K", "program": "The DFT code and BoltzTraP2 26.3.1"}, "notes": ["A carrier's mass is the harmonic mean over directions.", "The distance to the next band is the least at one k-point, among the states within 0.1 eV of the edge.", "The moments are held in their order, which a real crystal may have lost at 300 K. Another order, even of nearly the same energy, can halve or double a heavy mass.", "Values are capped at 50 mₑ. A heavier mass is only rough, and the interpolation's noise can make it far too light.", "In reality an actinide's 5f bands are much changed by spin–orbit coupling and by correlation, which are left out, so the figures for any edge that is made of them are only a rough guide.", "Coordinates of k are in the reciprocal axes of the conventional cell.", "The remaining notes are on the crystal's structure and ground state.", "A partly filled 5f shell has several states in r²SCAN, and a calculation can end in one that is up to 0.1 eV per atom above the lowest, with another gap and another ranking of the magnetic orders.", "The ground state's moments on neptunium are the spins alone, without the orbital moments that spin–orbit coupling brings. The real moments on neptunium, and their order, may be quite different, or they may vanish.", "r²SCAN puts the filled 5f levels of neptunium too high and the empty ones too low, so the real gap may be much wider than r²SCAN's, as it was by 1.5 to 2 eV in our tests of three dioxides.", "With spin–orbit coupling a gap in r²SCAN is usually too narrow, so it needn't be nearer the real one than the gap without.", "r²SCAN can choose the wrong magnetic order, or give one to a crystal that really has none."], "caution": "Some of these results are doubtful; see the notes after them.", "structure": {"cell": {"a": 7.426, "b": 8.046, "c": 10.238}, "sites": [["Cs", "4e", 0, 0.25, 0.5887], ["Mg", "4c", 0.25, 0.25, 0.25], ["Np", "4a", 0, 0, 0], ["F", "4e", 0, 0.25, 0.1806], ["F", "4e", 0, 0.25, 0.8829], ["F", "16j", 0.2337, 0.0714, 0.3835]], "relaxed_in": "r²SCAN", "starting_structure": "a calculated one from the Alexandria database"}, "values": {"electron_mass_mₑ": "over 50", "electron_masses_by_direction_mₑ": {"along c": "over 50", "along b": "over 50", "along a": "over 50"}, "electron_density_of_states_mass_mₑ": 37, "effective_density_of_conduction_states_at_300_K_per_cm3": 5.7e+21, "conduction_bottom_at": "zone-boundary point k = (0, 0, 1)", "distance_to_the_next_conduction_band_of_its_spin_eV": 0.17, "hole_mass_mₑ": "over 50", "hole_masses_by_direction_mₑ": {"along b": "over 50", "along a": "over 50", "along c": "over 50"}, "hole_density_of_states_mass_mₑ": 32, "effective_density_of_valence_states_at_300_K_per_cm3": 4.6e+21, "valence_top_at": "Γ", "distance_to_the_next_valence_band_of_its_spin_eV": 0.09}, "ground_state": {"method": "r²SCAN", "program": "dft", "energy_above_hull_meV_per_atom": 68, "magnetic_order": "antiferromagnetic"}, "notes_on_the_results": {"notes": ["The conduction band comes within 0.02 eV of its bottom at Γ too.", "Electrons, whose edge lies at the zone-boundary point k = (0, 0, 1): 2100 mₑ along c, 3300 along b and 3900 along a, with a harmonic mean of 2900. Their band comes within 0.02 eV of that edge at Γ, where the gap counts as direct. Their density-of-states mass, with all bands and valleys, is 37.3 mₑ. At the edge's own wavevector, the next band of its spin lies 0.20 eV higher. Among the states within 0.1 eV of the edge, that vertical distance falls to about 0.17 eV.", "Holes, whose edge lies at Γ: 160 mₑ along b, 720 along a and 930 along c, with a harmonic mean of 350. Their density-of-states mass, with all bands and valleys, is 32.1 mₑ. At the edge's own wavevector, the next band of its spin lies 0.11 eV lower. Among the states within 0.1 eV of the edge, that vertical distance falls to about 0.09 eV.", "The gap of these bands, 1.93 eV, is well under HSE06's, 3.84, so their edges may be other states than the real ones, or have other shapes."], "on_the_method": {"known_error": "We have no test on magnets or on bands as narrow as its electrons' and holes', whose masses depend strongly on the functional, and whose real carriers often hop as small polarons."}}, "run_times": {"this_property": ["r²SCAN single point with band energies, 5 runs (18 atoms, 5×5×5 k-mesh, spin-polarised): from 65 s (bands at 2 k-points) to 2.5 min (bands at 320 k-points) on 16 vCPUs (Intel Xeon), summing to 8.4 min.", "BoltzTraP2, band interpolation and Boltzmann transport (18 atoms, 12 bands, 57 irreducible k-points): 6 s on 4 vCPUs (Intel Xeon).", "Together these used 2.3 vCPU-hours."]}}